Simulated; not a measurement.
{"formula": "Rb2LiDyCl6", "space_group": "P2_1/c", "property": "effective masses", "method": {"name": "r²SCAN+rVV10 without spin–orbit coupling or phonons, as the bare bands' conductivity masses, averaged over each edge's carriers at 300 K", "program": "Our DFT code and BoltzTraP2 26.3.1", "known_error": "We have no test with 4f electrons in the core, and in our tests against HSE06 with spin–orbit coupling, r²SCAN's mean masses were 8% off for the electrons of 12 semiconductors and 13% off for the holes of nine, which were mostly too light."}, "notes": ["A carrier's mass is the harmonic mean over directions.", "The distance to the next band is the least at one k-point, among the states within 0.1 eV of the edge.", "Real 4f levels, which are left out, can lie within the gap, and then take the place of a band edge.", "The remaining notes are on the crystal's structure and ground state.", "Dy is calculated as trivalent, with its 4f electrons held in the core, so their moment and levels are left out. Its PAW file is pslibrary's, regenerated with an added f projector that was set by agreement with VASP.", "The gap in r²SCAN+rVV10 is usually too narrow, but the 4f levels that are left out, above all Pr's and Tb's, can really lie inside a wide gap, and make the real one narrower still."], "structure": {"cell": {"a": 7.22, "b": 7.216, "c": 12.558, "beta": 124.98}, "sites": [["Rb", "4e", 0.2455, 0.0209, 0.7494], ["Li", "2a", 0, 0, 0], ["Dy", "2d", 0.5, 0, 0.5], ["Cl", "4e", 0.1981, 0.2246, 0.4808], ["Cl", "4e", 0.2575, 0.7169, 0.4819], ["Cl", "4e", 0.2838, 0.0011, 0.2471]], "relaxed_in": "r²SCAN+rVV10", "starting_structure": "a calculated one from the Alexandria database"}, "values": {"electron_mass_mₑ": 2.0, "electron_masses_by_direction_mₑ": {"at 3° from the normal to the ab plane": 1.5, "along b": 2.2, "at 3° from a": 2.5}, "electron_density_of_states_mass_mₑ": 3.1, "effective_density_of_conduction_states_at_300_K_per_cm3": 1.4e+20, "conduction_bottom_at": "Γ", "distance_to_the_next_conduction_band_eV": 0.0, "hole_mass_mₑ": 2.5, "hole_masses_by_direction_mₑ": {"normal to the ab plane": 2.0, "along a": 2.9, "along b": 3.0}, "hole_density_of_states_mass_mₑ": 7.5, "effective_density_of_valence_states_at_300_K_per_cm3": 5.2e+20, "valence_top_at": "Γ", "distance_to_the_next_valence_band_eV": 0.0}, "ground_state": {"method": "r²SCAN+rVV10", "program": "our DFT code", "energy_above_hull_meV_per_atom": 0, "magnetic_order_without_4f_moments": "none"}, "run_times": {"this_property": ["Our DFT code, r²SCAN+rVV10 single point with band energies, 6 runs (20 atoms, 24 k-points): from 7 s (bands at 48 k-points) to 49 s (bands at 320 k-points) on 16 vCPUs, summing to 2.9 min.", "BoltzTraP2, band interpolation and Boltzmann transport (20 atoms, 18 bands, 536 irreducible k-points): 13 s on 4 vCPUs (AMD EPYC).", "Together these used 47 vCPU-minutes."]}}